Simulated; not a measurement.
{"formula": "C6H6IKO4S", "space_group": "P2_1/c", "property": "one free layer's structure and bands, and the energy to peel it off the crystal", "method": {"name": "r²SCAN+rVV10, with HSE06 for the gap that is marked so", "program": "dft", "known_error": "In our tests its exfoliation energies lay within the wide scatter of measurements for three crystals and 35% under the one measurement for a fourth, the gaps of 11 monolayers were on average a fifth narrower than tunnelling spectra give on a substrate (which itself narrows them), and the ionisation energies of three dichalcogenides were within 0.15 eV of the usual values on a substrate, so that with the narrow gaps their affinities came out 0.4 to 0.6 eV too large, while wide-gap BN's ionisation energy was 1.5 eV too small. Those tests were all without HSE06."}, "notes": ["X lies along the layer's a, and Y along its b.", "The layer's other figures leave out spin–orbit coupling.", "The shortest contact between the crystal's layers is H–H.", "The layer was relaxed with about 14 Å of vacuum between its images, keeping its symmetry, and wasn't tested for distortions or unstable vibrations. Its cell is converged to about 0.3% by its stress, with any steps made between relaxations in fixed cells.", "The space group and the ground state are the bulk crystal's, as are the sizes of the errors in the later notes, though their warnings about the method hold for the layer too.", "The remaining notes are on the crystal's structure and ground state.", "The gap in r²SCAN+rVV10 is typically 20 to 30% too narrow, by our tests.", "With spin–orbit coupling a gap in r²SCAN+rVV10 is usually too narrow, so it needn't be nearer the real one than the gap without."], "caution": "Some of these results are doubtful; see the notes after them.", "values": {"exfoliation_energy_meV_per_Å2": 14.7, "exfoliation_energy_meV_per_atom": 14, "layer_band_gap_eV": 3.96, "layer_gap_is_direct": null, "layer_least_direct_gap_eV": 4.01, "layer_least_direct_gap_at": "Γ", "layer_band_gap_hse06_eV": 4.68, "layer_band_gap_with_spin_orbit_eV": 3.86, "layer_ionisation_energy_eV": 5.42, "layer_electron_affinity_eV": 1.47, "layer_magnetic_order": "none", "layer_thickness_between_outermost_nuclei_Å": 14.32, "layer_strain_when_freed_percent": {"least": -0.1, "greatest": 0.4}, "layer_spacing_in_the_crystal_Å": 13.66, "shortest_contact_between_layers_Å": 2.57}, "structure": {"free_layer": {"layer_group_in_its_standard_setting": "p2_1/b11", "cell": {"a": 8.043, "b": 8.809, "gamma": 90.0}, "columns": ["element", "x", "y", "height_Å"], "atoms": [["K", 0.0432, 0.1944, -0.172], ["K", 0.5432, 0.3056, -0.172], ["K", 0.4568, 0.6944, 0.172], ["K", 0.9568, 0.8056, 0.172], ["H", 0.1568, 0.8761, -7.162], ["H", 0.6568, 0.6239, -7.162], ["H", 0.3798, 0.0619, -6.714], ["H", 0.8798, 0.4381, -6.714], ["H", 0.0274, 0.7348, -5.277], ["H", 0.5274, 0.7652, -5.277], ["H", 0.1212, 0.7836, -2.958], ["H", 0.6212, 0.7164, -2.958], ["H", 0.3936, 0.4624, -2.752], ["H", 0.8936, 0.0376, -2.752], ["H", 0.2467, 0.5109, -1.877], ["H", 0.7467, 0.9891, -1.877], ["H", 0.2533, 0.0109, 1.877], ["H", 0.7533, 0.4891, 1.877], ["H", 0.1064, 0.9624, 2.752], ["H", 0.6064, 0.5376, 2.752], ["H", 0.3788, 0.2836, 2.958], ["H", 0.8788, 0.2164, 2.958], ["H", 0.4726, 0.2348, 5.277], ["H", 0.9726, 0.2652, 5.277], ["H", 0.1202, 0.5619, 6.714], ["H", 0.6202, 0.9381, 6.714], ["H", 0.3432, 0.3761, 7.162], ["H", 0.8432, 0.1239, 7.162], ["C", 0.1975, 0.8955, -6.143], ["C", 0.6975, 0.6045, -6.143], ["C", 0.3228, 0.0004, -5.897], ["C", 0.8228, 0.4996, -5.897], ["C", 0.1251, 0.8167, -5.091], ["C", 0.6251, 0.6833, -5.091], ["C", 0.375, 0.0279, -4.592], ["C", 0.875, 0.4721, -4.592], ["C", 0.1771, 0.8438, -3.789], ["C", 0.6771, 0.6562, -3.789], ["C", 0.3012, 0.9503, -3.526], ["C", 0.8012, 0.5497, -3.526], ["C", 0.1988, 0.4503, 3.526], ["C", 0.6988, 0.0497, 3.526], ["C", 0.3229, 0.3438, 3.789], ["C", 0.8229, 0.1562, 3.789], ["C", 0.125, 0.5279, 4.592], ["C", 0.625, 0.9721, 4.592], ["C", 0.3749, 0.3167, 5.091], ["C", 0.8749, 0.1833, 5.091], ["C", 0.1772, 0.5004, 5.897], ["C", 0.6772, 0.9996, 5.897], ["C", 0.3025, 0.3955, 6.143], ["C", 0.8025, 0.1045, 6.143], ["O", 0.3677, 0.5107, -1.914], ["O", 0.8677, 0.9893, -1.914], ["O", 0.3249, 0.1492, -1.642], ["O", 0.8248, 0.3508, -1.642], ["O", 0.0259, 0.5593, -1.633], ["O", 0.5259, 0.9407, -1.633], ["O", 0.2386, 0.8942, -1.029], ["O", 0.7386, 0.6058, -1.029], ["O", 0.2614, 0.3942, 1.029], ["O", 0.7614, 0.1058, 1.029], ["O", 0.4741, 0.0592, 1.633], ["O", 0.9741, 0.4407, 1.633], ["O", 0.1751, 0.6492, 1.642], ["O", 0.6752, 0.8508, 1.642], ["O", 0.1323, 0.0107, 1.914], ["O", 0.6323, 0.4893, 1.914], ["S", 0.3525, 0.9866, -1.817], ["S", 0.8525, 0.5134, -1.817], ["S", 0.1475, 0.4866, 1.817], ["S", 0.6475, 0.0134, 1.817], ["I", 0.0686, 0.3133, -4.354], ["I", 0.5686, 0.1867, -4.354], ["I", 0.4314, 0.8133, 4.354], ["I", 0.9314, 0.6867, 4.354]], "relaxed_in": "r²SCAN+rVV10"}, "bulk_crystal": {"cell": {"a": 13.673, "b": 8.77, "c": 8.052, "beta": 92.24}, "sites": [["K", "4e", 0.0138, 0.1958, 0.459], ["H", "4e", 0.2006, 0.0328, 0.6206], ["H", "4e", 0.1367, 0.5147, 0.2638], ["H", "4e", 0.2209, 0.7123, 0.8995], ["H", "4e", 0.3922, 0.7527, 1.0044], ["H", "4e", 0.4919, 0.0657, 0.1443], ["H", "4e", 0.4723, 0.1131, 0.6258], ["C", "4e", 0.2597, 0.5495, 0.7155], ["C", "4e", 0.2808, 0.6521, 0.8445], ["C", "4e", 0.3364, 0.0284, 0.1431], ["C", "4e", 0.3769, 0.6747, 0.9021], ["C", "4e", 0.4326, 0.0047, 0.2001], ["C", "4e", 0.4526, 0.5965, 0.8298], ["O", "4e", 0.0776, 0.6097, 0.7684], ["O", "4e", 0.1204, 0.1475, 0.1853], ["O", "4e", 0.12, 0.5611, 0.4837], ["O", "4e", 0.1385, 0.513, 0.143], ["S", "4e", 0.1341, 0.5156, 0.658], ["I", "4e", 0.315, 0.1845, 0.9458]], "relaxed_in": "r²SCAN+rVV10", "starting_structure": "a measured one from the Crystallography Open Database"}}, "ground_state": {"method": "r²SCAN+rVV10", "program": "dft", "energy_above_hull_meV_per_atom": 209, "magnetic_order": "none"}, "notes_on_the_results": {"notes": ["The layer's gap comes out indirect, with its valence top at Y and its conduction bottom at a point 0.7 of the way from Γ to X, but by under 0.1 eV, too little for the method to settle.", "In HSE06, by the DFT code, at the same positions and without spin–orbit coupling, the layer's gap is 4.68 eV, direct or nearly so. The crystal's gap in HSE06 is 4.67 eV.", "In the DFT code's r²SCAN+rVV10, the layer's gap is 3.86 eV with spin–orbit coupling and 3.96 eV without. The edges weren't searched for, so the gap with it may be narrower.", "The remaining notes are on the crystal's structure and ground state.", "The ground state's band edges weren't searched for again with spin–orbit coupling, so its gap with that may be too wide."]}, "run_times": {"this_property": ["r²SCAN+rVV10 single point, 9 runs (76 atoms): from 8 s (18 k-points) to 22 s (9 k-points, cell with vacuum) on 16 vCPUs (AMD EPYC), summing to 2.2 min.", "r²SCAN+rVV10 relaxation in a fixed cell, 7 runs (76 atoms): from 41 s (9 k-points, cell with vacuum, 8 steps) to 73 s (9 k-points, cell with vacuum, 15 steps) on 16 vCPUs (AMD EPYC), summing to 6.4 min.", "r²SCAN+rVV10 single point with band energies, 4 runs (76 atoms, 9 k-points, cell with vacuum): from 51 s to 74 s (both of those: bands at 27 k-points) on 16 vCPUs (AMD EPYC), summing to 3.9 min.", "HSE06 single point with band energies, 2 runs (76 atoms): 38 s (8 k-points, bands at 1 k-point) and 77 s (4 k-points, bands at 2 k-points, cell with vacuum) on 32 vCPUs (AMD EPYC).", "r²SCAN+rVV10+SOC single point with band energies (76 atoms, 9 k-points, bands at 13 k-points, cell with vacuum): 1.9 min on 16 vCPUs (AMD EPYC).", "Together these used 4.8 vCPU-hours."]}}